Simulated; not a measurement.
{"material": "amorphous Hf₅₁Ti₂₈Si₁₄La₇ oxide", "family": "amorphous high-κ oxides", "design": {"base": "Hf", "second": "Si", "second_percent": 14, "third": "La", "third_percent": 7, "fourth": "Ti", "fourth_percent": 28, "nitrogen": 0}, "nominal_atomic_percent": {"Hf": 17.2, "La": 2.36, "O": 66.27, "Si": 4.72, "Ti": 9.44}, "method": "One cell of this glass, which learned potentials quenched from the melt and DFT then relaxed. One cell's values scatter about the glass's. Springs kept the hot anions from pairing. So fast a quench leaves more disorder than a real glass has, and the composition may really crystallise or unmix. VASP then calculated the cells in r²SCAN+rVV10 at one k-point, without spin. A cell counts as relaxed if no force is over 0.15 eV/Å. A learned potential proposes how the ions follow a strain or a field, and directions in which it slides are pinned. That can leave one cell's modulus a fifth too high. The moduli are Voigt's averages, an upper bound. Neighbours are counted within 1.32 times the cation's usual distance to its three nearest anions, and their means are over the cations. The mean bond length averages each kind of bond's median. The formation energy is from the elements' crystals and molecules, whose runs had their own cutoff and k-meshes, with no correction. The electrons' responses are plain r²SCAN's. The spectrum is of independent electrons on a finer mesh, with the empty bands raised by HSE06's shift. Tauc's line is fitted where α is 30,000 to 200,000 per cm, and no gap is given where it ends well below the cells' lowest transitions. The index is at 633 nm, from ε∞ in a finite field, with that spectrum's dispersion.", "check_against_measurements": {"summary": "Against measurements on dense films and bulk glasses of oxides and oxynitrides, this method's mean error, and its root-mean-square error in a change, were: density 1% low and 5% (45 cases); Young's modulus 18% low and 21% (29 cases); index 1% high and 3% (34 cases); dielectric constant κ 3% low and 37% (76 cases); Tauc gap 13% low and 23% (31 cases, and 1 with no value). Over amorphous materials of all sorts, they were 1% high and 2% for 50 bond lengths, and 1% high and 13% for 53 coordination numbers. No formation energy or thermal conductivity was compared.", "properties": {"density": {"bar": "met", "least_change_taken_as_resolved": "12%"}, "Young's modulus": {"bar": "missed, with an error in a change of 21% (23% among films), against a bar of 11% and 64% for predicting no change", "least_change_taken_as_resolved": "26%"}, "refractive index": {"bar": "missed, with an error in a change of 4.1% among films, against a bar of 3.5% and 19% for predicting no change", "least_change_taken_as_resolved": "7%"}, "dielectric constant κ": {"bar": "missed, with an error in a change of 37% (45% among films), against a bar of 15% and 90% for predicting no change", "least_change_taken_as_resolved": "57%"}, "Tauc gap": {"bar": "missed, with an error in a change of 23%, against a bar of 9% and 39% for predicting no change", "least_change_taken_as_resolved": "26%"}, "mean bond length": {"bar": "missed, with an error in a change of 2.7% among films, against a bar of 2% and 22% for predicting no change", "least_change_taken_as_resolved": "4%"}, "mean coordination number": {"bar": "missed, with an error in a change of 13% (15% among films), against a bar of 10% and 69% for predicting no change", "least_change_taken_as_resolved": "17%"}}}, "atoms_in_the_cell": {"Hf": 17, "La": 2, "O": 65, "Si": 5, "Ti": 9}, "density_g_per_cm3": 6.728, "youngs_modulus_gpa": 118.304, "mean_coordination": 5.727, "mean_bond_length_angstrom": 2.042, "formation_energy_ev_per_atom": -3.483, "static_dielectric_constant": 17.425, "refractive_index": 2.057, "tauc_gap_ev": 4.691, "bulk_modulus_gpa": 90.078, "shear_modulus_gpa": 46.172, "electronic_dielectric_constant": 4.09, "hse06_gap_between_levels_at_gamma_ev": 4.091, "failures": [], "structure_from_the_learned_potential": {"cubic_cell_side_angstrom": 10.701, "positions_angstrom": {"Hf": [[5.996, 5.833, 2.219], [2.934, 8.217, 8.436], [7.868, 4.432, 4.967], [8.626, 7.836, 4.307], [5.096, 1.568, 5.164], [0.686, 10.515, 6.156], [3.166, 8.716, 5.222], [0.213, 2.242, 0.671], [3.037, 3.773, 3.135], [10.465, 2.805, 3.839], [0.503, 5.477, 8.28], [5.923, 7.43, 6.836], [2.78, 0.48, 3.273], [8.018, 7.247, 10.067], [10.348, 6.08, 1.249], [8.478, 1.636, 5.973], [5.312, 2.813, 8.233]], "La": [[7.814, 3.287, 1.451], [10.525, 9.629, 1.781]], "O": [[1.343, 1.646, 9.721], [9.297, 1.68, 7.964], [10.155, 7.117, 3.07], [10.316, 1.336, 2.295], [1.639, 3.807, 8.202], [2.501, 5.564, 1.884], [10.122, 8.654, 5.61], [3.582, 9.128, 3.093], [3.863, 7.371, 6.734], [7.288, 3.099, 7.015], [6.842, 8.762, 0.306], [2.683, 9.833, 9.606], [5.666, 1.021, 7.203], [4.173, 2.867, 6.403], [10.122, 0.996, 5.098], [4.633, 7.306, 2.276], [0.948, 4.596, 3.956], [4.189, 1.975, 3.368], [6.949, 0.736, 4.587], [7.42, 0.831, 1.711], [9.223, 2.707, 10.407], [9.411, 4.525, 8.358], [5.632, 9.22, 7.813], [6.831, 7.6, 3.234], [4.919, 4.78, 7.832], [6.656, 3.369, 9.622], [5.933, 9.933, 2.697], [8.564, 9.723, 3.343], [2.007, 7.291, 4.185], [5.959, 3.47, 4.775], [2.169, 3.227, 1.133], [1.483, 7.953, 1.344], [7.638, 5.081, 3.042], [9.568, 6.975, 8.318], [1.537, 7.061, 8.875], [6.317, 5.758, 5.686], [3.712, 4.798, 10.27], [5.175, 8.376, 4.878], [4.716, 0.337, 0.309], [9.574, 3.449, 5.654], [2.177, 9.287, 6.838], [0.936, 5.158, 10.545], [10.202, 3.874, 1.937], [7.009, 0.407, 9.373], [6.338, 5.993, 0.298], [9.97, 0.188, 10.57], [10.431, 9.884, 7.873], [3.596, 4.986, 4.628], [1.474, 10.032, 4.31], [9.204, 6.014, 5.096], [1.752, 2.182, 3.756], [0.911, 5.983, 6.412], [8.345, 9.022, 8.922], [9.633, 7.844, 0.504], [3.568, 1.98, 8.932], [1.594, 1.349, 7.069], [7.721, 8.049, 6.149], [4.345, 7.3, 9.534], [6.705, 6.633, 8.531], [2.031, 0.412, 1.35], [3.841, 0.033, 5.078], [4.843, 4.291, 2.25], [8.339, 2.71, 3.78], [7.927, 10.556, 6.984], [8.763, 5.518, 0.313]], "Si": [[6.553, 10.513, 7.861], [7.314, 0.028, 3.149], [5.35, 8.492, 3.25], [1.992, 2.259, 8.324], [2.393, 4.709, 0.45]], "Ti": [[9.202, 0.028, 8.985], [6.41, 10.447, 0.419], [5.167, 5.782, 9.519], [8.414, 3.198, 8.725], [4.835, 4.56, 5.809], [2.673, 7.424, 2.455], [2.964, 0.604, 10.425], [9.236, 8.401, 7.317], [0.442, 6.128, 4.739]]}}, "structure_relaxed_by_dft": {"cubic_cell_side_angstrom": 10.671, "positions_angstrom": {"Hf": [[5.981, 5.79, 2.233], [2.937, 8.216, 8.42], [7.845, 4.419, 4.991], [8.588, 7.801, 4.314], [5.057, 1.565, 5.151], [0.678, 10.479, 6.131], [3.13, 8.668, 5.195], [0.236, 2.213, 0.694], [3.06, 3.734, 3.094], [10.447, 2.784, 3.853], [0.527, 5.495, 8.268], [5.889, 7.404, 6.82], [2.783, 0.46, 3.236], [8.004, 7.225, 10.054], [10.34, 6.065, 1.255], [8.435, 1.634, 5.948], [5.307, 2.843, 8.202]], "La": [[7.8, 3.26, 1.448], [10.5, 9.593, 1.825]], "O": [[1.322, 1.689, 9.662], [9.242, 1.677, 7.942], [10.114, 7.08, 3.088], [10.232, 1.329, 2.315], [1.677, 3.841, 8.121], [2.531, 5.512, 1.861], [10.084, 8.642, 5.606], [3.551, 9.081, 3.043], [3.831, 7.342, 6.723], [7.268, 3.128, 6.981], [6.768, 8.742, 0.299], [2.738, 9.858, 9.564], [5.663, 1.044, 7.167], [4.143, 2.882, 6.381], [10.084, 0.99, 5.087], [4.622, 7.261, 2.256], [0.955, 4.574, 3.955], [4.19, 1.941, 3.334], [6.904, 0.72, 4.579], [7.398, 0.817, 1.705], [9.207, 2.673, 10.373], [9.423, 4.514, 8.314], [5.594, 9.197, 7.793], [6.805, 7.564, 3.238], [4.923, 4.801, 7.797], [6.649, 3.378, 9.598], [5.902, 9.895, 2.684], [8.526, 9.679, 3.349], [1.992, 7.251, 4.14], [5.924, 3.463, 4.756], [2.201, 3.181, 1.116], [1.424, 7.824, 1.322], [7.642, 5.061, 3.042], [9.542, 6.972, 8.323], [1.518, 7.095, 8.905], [6.301, 5.75, 5.658], [3.732, 4.74, 10.209], [5.133, 8.332, 4.858], [4.67, 0.437, 0.394], [9.565, 3.438, 5.654], [2.162, 9.26, 6.816], [0.947, 5.112, 10.502], [10.201, 3.85, 1.934], [6.95, 0.413, 9.361], [6.352, 5.971, 0.32], [9.978, 0.177, 10.564], [10.396, 9.875, 7.857], [3.61, 5.003, 4.546], [1.463, 9.993, 4.277], [9.181, 5.991, 5.117], [1.759, 2.163, 3.716], [0.938, 6.027, 6.406], [8.322, 9.014, 8.924], [9.565, 7.834, 0.556], [3.562, 1.991, 8.89], [1.596, 1.356, 7.019], [7.688, 8.022, 6.144], [4.333, 7.285, 9.537], [6.695, 6.62, 8.513], [1.949, 0.438, 1.329], [3.825, 0.011, 5.042], [4.868, 4.211, 2.189], [8.299, 2.682, 3.826], [7.905, 10.51, 6.968], [8.786, 5.489, 0.256]], "Si": [[6.524, 10.491, 7.839], [7.282, 0.019, 3.145], [5.325, 8.449, 3.23], [1.998, 2.284, 8.266], [2.412, 4.666, 0.422]], "Ti": [[9.191, 0.05, 8.984], [6.353, 10.43, 0.424], [5.176, 5.774, 9.504], [8.411, 3.208, 8.72], [4.803, 4.567, 5.771], [2.665, 7.372, 2.424], [2.953, 0.662, 10.401], [9.198, 8.392, 7.311], [0.435, 6.098, 4.732]]}}, "run_times": ["melt and quench on the learned potential PET-MAD-S 1.6 (with VASP's single points, to correct its pressure), 6 runs (98 to 101 atoms): 7,170 to 8,062 s each on 4 vCPUs (AMD EPYC).", "r²SCAN+rVV10 relaxation in VASP, 6 runs (98 to 101 atoms): 561 to 4,662 s each on 16 vCPUs (AMD EPYC, Intel Xeon).", "r²SCAN response to a field in VASP, 4 runs (98 to 101 atoms): 1,902 to 3,311 s each on 16 vCPUs (AMD EPYC).", "r²SCAN+rVV10 force constants in VASP, 4 runs (98 to 101 atoms): 946 to 2,301 s each on 16 vCPUs (AMD EPYC).", "r²SCAN+rVV10 elastic constants in VASP, 6 runs (98 to 101 atoms): 1,096 to 1,703 s each on 16 vCPUs (AMD EPYC, Intel Xeon).", "HSE06 levels in VASP, 4 runs (98 to 101 atoms): 229 to 622 s each on 16 vCPUs (AMD EPYC, Intel Xeon).", "r²SCAN optical spectrum in VASP, 4 runs (98 to 101 atoms): 823 to 1,184 s each on 16 vCPUs (AMD EPYC, Intel Xeon)."]}